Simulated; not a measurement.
{"material": "amorphous Sn₇₂Ge₂₈ oxide", "family": "amorphous oxide semiconductors", "design": {"base": "Sn", "second": "Ge", "second_percent": 28, "third": null, "third_percent": 0, "fourth": null, "fourth_percent": 0}, "nominal_atomic_percent": {"Ge": 9.33, "O": 66.67, "Sn": 24.0}, "method": "One cell of this glass, which learned potentials quenched from the melt and DFT then relaxed. One cell's values scatter about the glass's. Springs kept the hot anions from pairing. So fast a quench leaves more disorder than a real glass has, and the composition may really crystallise or unmix. VASP then calculated the cells in r²SCAN+rVV10 at one k-point, without spin. A cell counts as relaxed if no force is over 0.15 eV/Å. A learned potential proposes how the ions follow a strain or a field, and directions in which it slides are pinned. That can leave one cell's modulus a fifth too high. The moduli are Voigt's averages, an upper bound. Neighbours are counted within 1.32 times the cation's usual distance to its three nearest anions, and their means are over the cations. The mean bond length averages each kind of bond's median. The formation energy is from the elements' crystals and molecules, whose runs had their own cutoff and k-meshes, with no correction. The electrons' responses are plain r²SCAN's. ε∞ is from our DFT code, by perturbation theory on a 3×3×3 mesh, with the cells as VASP had relaxed them. The ions' part of κ is VASP's, with Born charges from a finite field at one k-point. The spectrum is VASP's, of independent electrons on a 3×3×3 mesh, with the empty bands raised by HSE06's shift. Tauc's line is fitted where α is 30,000 to 200,000 per cm, and no gap is given where it ends well below the cells' lowest transitions. The index is at 633 nm, from our DFT code's ε∞, with that spectrum's dispersion.", "check_against_measurements": {"summary": "Against measurements on dense films and bulk glasses of oxides and oxynitrides, this method's mean error, and its root-mean-square error in a change, were: density 1% low and 5% (45 cases); Young's modulus 18% low and 21% (29 cases); index 1% high and 3% (34 cases); dielectric constant κ 3% low and 37% (76 cases); Tauc gap 13% low and 23% (31 cases, and 1 with no value). Over amorphous materials of all sorts, they were 1% high and 2% for 50 bond lengths, and 1% high and 13% for 53 coordination numbers. No formation energy or thermal conductivity was compared. Those cases had ε∞ from VASP's finite field at one k-point, so the index and κ with our DFT code's ε∞ haven't been compared with measurements.", "properties": {"density": {"bar": "met", "least_change_taken_as_resolved": "12%"}, "Young's modulus": {"bar": "missed, with an error in a change of 21% (23% among films), against a bar of 11% and 64% for predicting no change", "least_change_taken_as_resolved": "26%"}, "refractive index": {"bar": "missed, with an error in a change of 4.1% among films, against a bar of 3.5% and 19% for predicting no change", "least_change_taken_as_resolved": "7%"}, "dielectric constant κ": {"bar": "missed, with an error in a change of 37% (45% among films), against a bar of 15% and 90% for predicting no change", "least_change_taken_as_resolved": "57%"}, "mean bond length": {"bar": "missed, with an error in a change of 2.7% among films, against a bar of 2% and 22% for predicting no change", "least_change_taken_as_resolved": "4%"}, "mean coordination number": {"bar": "missed, with an error in a change of 13% (15% among films), against a bar of 10% and 69% for predicting no change", "least_change_taken_as_resolved": "17%"}}}, "atoms_in_the_cell": {"Ge": 9, "O": 66, "Sn": 24}, "density_g_per_cm3": 6.06, "youngs_modulus_gpa": 121.949, "mean_coordination": 5.606, "mean_bond_length_angstrom": 2.009, "formation_energy_ev_per_atom": -1.713, "static_dielectric_constant": 13.732, "refractive_index": 2.068, "bulk_modulus_gpa": 103.089, "shear_modulus_gpa": 46.801, "electronic_dielectric_constant": 4.08, "hse06_gap_between_levels_at_gamma_ev": 2.337, "failures": [], "structure_from_the_learned_potential": {"cubic_cell_side_angstrom": 10.789, "positions_angstrom": {"Ge": [[5.76, 9.986, 5.928], [8.357, 10.218, 9.183], [1.412, 9.788, 1.852], [5.817, 1.858, 1.253], [1.671, 0.771, 7.838], [6.98, 9.17, 1.058], [2.322, 10.061, 10.03], [10.785, 7.67, 10.238], [10.549, 2.961, 8.231]], "O": [[7.244, 5.786, 5.443], [6.079, 1.107, 2.777], [5.03, 0.715, 0.25], [4.969, 5.988, 1.892], [9.225, 2.861, 9.373], [9.568, 6.336, 0.114], [9.573, 0.323, 10.088], [4.056, 4.296, 6.938], [4.434, 6.281, 9.702], [5.668, 9.275, 2.124], [6.642, 7.458, 8.229], [7.088, 0.963, 8.813], [8.989, 2.017, 2.816], [1.217, 6.407, 0.273], [6.825, 8.655, 5.563], [2.388, 0.031, 0.815], [8.777, 6.225, 8.049], [9.667, 4.162, 4.35], [3.853, 2.179, 4.693], [6.824, 9.62, 10.102], [10.015, 4.078, 6.954], [1.178, 10.115, 8.692], [8.368, 10.543, 4.447], [6.655, 3.331, 4.623], [7.56, 5.049, 2.591], [8.53, 7.778, 3.35], [10.713, 5.816, 2.668], [9.918, 6.696, 5.9], [8.332, 10.127, 1.665], [2.494, 0.23, 6.437], [1.473, 3.934, 4.19], [8.676, 1.976, 5.695], [7.059, 4.976, 10.227], [6.922, 3.57, 7.306], [1.638, 2.61, 8.041], [2.057, 1.885, 2.819], [4.375, 4.68, 4.394], [3.915, 9.262, 9.709], [4.831, 3.298, 1.692], [2.051, 6.664, 4.213], [8.628, 9.838, 7.458], [10.722, 0.081, 2.194], [0.689, 7.419, 8.666], [3.05, 0.864, 9.193], [2.994, 8.194, 1.77], [4.649, 1.833, 7.681], [2.395, 9.949, 3.401], [5.242, 9.737, 7.605], [0.408, 8.38, 2.463], [2.393, 4.798, 1.865], [4.428, 9.967, 4.809], [1.49, 5.479, 6.419], [2.956, 4.01, 10.312], [7.42, 2.252, 0.509], [10.615, 1.222, 7.569], [3.633, 7.445, 6.922], [0.395, 4.482, 9.153], [0.402, 1.305, 4.822], [10.765, 2.988, 1.209], [7.319, 7.433, 0.847], [9.132, 8.491, 9.757], [5.281, 3.272, 9.775], [6.241, 0.889, 5.724], [1.005, 8.972, 0.113], [10.564, 9.449, 5.178], [4.804, 7.169, 4.369]], "Sn": [[2.375, 0.754, 4.57], [8.278, 3.986, 5.822], [9.249, 1.202, 1.004], [3.534, 3.228, 8.619], [7.84, 6.787, 9.753], [10.772, 5.93, 7.673], [6.005, 5.708, 3.61], [3.381, 5.965, 5.701], [4.659, 7.807, 8.514], [9.688, 0.221, 6.032], [5.029, 4.943, 0.228], [4.186, 8.75, 3.265], [5.138, 0.304, 9.111], [7.259, 3.03, 9.274], [0.093, 2.662, 3.352], [5.272, 2.801, 6.049], [1.133, 4.375, 0.253], [7.458, 1.469, 4.103], [1.749, 6.737, 2.196], [3.263, 3.469, 3.145], [8.857, 6.378, 2.034], [9.643, 9.418, 3.379], [0.334, 5.558, 4.679], [7.978, 7.387, 6.507]]}}, "structure_relaxed_by_dft": {"cubic_cell_side_angstrom": 10.77, "positions_angstrom": {"Ge": [[5.747, 9.974, 5.906], [8.343, 10.196, 9.159], [1.387, 9.784, 1.839], [5.802, 1.853, 1.252], [1.674, 0.755, 7.812], [6.948, 9.16, 1.051], [2.324, 10.045, 10.014], [10.759, 7.659, 10.222], [10.548, 2.949, 8.215]], "O": [[7.24, 5.797, 5.446], [6.056, 1.112, 2.784], [5.033, 0.693, 0.253], [4.973, 5.988, 1.9], [9.225, 2.858, 9.37], [9.547, 6.308, 0.11], [9.566, 0.314, 10.071], [4.059, 4.298, 6.939], [4.444, 6.27, 9.682], [5.652, 9.251, 2.139], [6.632, 7.447, 8.203], [7.093, 0.961, 8.795], [8.963, 2.02, 2.812], [1.22, 6.406, 0.267], [6.811, 8.643, 5.525], [2.37, 0.061, 0.812], [8.769, 6.217, 8.035], [9.653, 4.15, 4.346], [3.849, 2.176, 4.69], [6.797, 9.592, 10.065], [9.999, 4.072, 6.946], [1.188, 10.069, 8.661], [8.342, 10.53, 4.429], [6.636, 3.35, 4.618], [7.544, 5.013, 2.592], [8.494, 7.748, 3.348], [10.687, 5.797, 2.66], [9.909, 6.691, 5.88], [8.305, 10.118, 1.651], [2.511, 0.213, 6.421], [1.475, 3.919, 4.188], [8.664, 1.981, 5.688], [7.046, 4.964, 10.217], [6.915, 3.571, 7.303], [1.648, 2.605, 7.985], [2.054, 1.873, 2.812], [4.358, 4.675, 4.387], [3.917, 9.242, 9.708], [4.811, 3.293, 1.692], [2.048, 6.656, 4.209], [8.609, 9.792, 7.428], [10.69, 0.097, 2.194], [0.687, 7.415, 8.645], [3.047, 0.867, 9.174], [2.991, 8.172, 1.754], [4.645, 1.822, 7.665], [2.367, 9.913, 3.393], [5.231, 9.722, 7.585], [0.38, 8.359, 2.443], [2.392, 4.796, 1.867], [4.411, 9.964, 4.781], [1.497, 5.455, 6.412], [2.951, 4.01, 10.297], [7.409, 2.248, 0.51], [10.591, 1.207, 7.559], [3.622, 7.434, 6.92], [0.416, 4.471, 9.136], [0.412, 1.292, 4.827], [10.749, 2.974, 1.208], [7.301, 7.42, 0.841], [9.11, 8.476, 9.744], [5.272, 3.251, 9.766], [6.231, 0.899, 5.713], [0.992, 8.973, 0.114], [10.529, 9.414, 5.159], [4.788, 7.157, 4.378]], "Sn": [[2.393, 0.738, 4.556], [8.264, 3.994, 5.82], [9.24, 1.217, 0.993], [3.528, 3.21, 8.61], [7.817, 6.771, 9.731], [10.762, 5.919, 7.66], [5.998, 5.693, 3.62], [3.373, 5.96, 5.696], [4.658, 7.804, 8.5], [9.669, 0.218, 6.013], [5.011, 4.933, 0.237], [4.162, 8.721, 3.261], [5.139, 0.305, 9.091], [7.256, 3.033, 9.263], [0.091, 2.64, 3.357], [5.263, 2.801, 6.047], [1.126, 4.376, 0.262], [7.44, 1.483, 4.097], [1.734, 6.733, 2.196], [3.257, 3.459, 3.143], [8.83, 6.351, 2.027], [9.6, 9.396, 3.358], [0.336, 5.541, 4.672], [7.986, 7.411, 6.495]]}}, "run_times": ["r²SCAN response to a field in our DFT code, 4 runs (99 to 102 atoms): 27 to 33 s each on one H100."]}